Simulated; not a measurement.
{"formula": "C7H14BrNO", "space_group": "P-1", "property": "effective masses", "method": {"name": "r²SCAN+rVV10 without spin–orbit coupling or phonons, as the bare bands' conductivity masses, averaged over each edge's carriers at 300 K", "program": "The DFT code and BoltzTraP2 26.3.1"}, "notes": ["A carrier's mass is the harmonic mean over directions.", "The distance to the next band is the least at one k-point, among the states within 0.1 eV of the edge.", "Values are capped at 50 mₑ. A heavier mass is only rough, and the interpolation's noise can make it far too light.", "Coordinates of k are in the reciprocal axes of the conventional cell.", "The remaining notes are on the crystal's structure and ground state.", "In a crystal of molecules, the gap in r²SCAN+rVV10 was typically 35 to 45% narrower than by G₀W₀ in our tests."], "structure": {"cell": {"a": 7.273, "b": 7.72, "c": 8.375, "alpha": 67.62, "beta": 84.84, "gamma": 88.44}, "sites": [["C", "2i", 0.1623, 0.2636, 0.4588], ["C", "2i", 0.1889, 0.1025, 0.2504], ["C", "2i", 0.2161, 0.1303, 0.9433], ["C", "2i", 0.2209, 0.4487, 0.1494], ["C", "2i", 0.2344, 0.4285, 0.4914], ["C", "2i", 0.2912, 0.6042, 0.1962], ["C", "2i", 0.2927, 0.0985, 0.09], ["H", "2i", 0.0135, 0.2725, 0.4479], ["H", "2i", 0.0406, 0.1193, 0.2378], ["H", "2i", 0.0706, 0.1635, 0.9316], ["H", "2i", 0.0721, 0.4595, 0.1369], ["H", "2i", 0.1642, 0.4341, 0.6098], ["H", "2i", 0.1961, 0.1304, 0.5597], ["H", "2i", 0.2151, 0.9764, 0.3633], ["H", "2i", 0.2632, 0.7386, 0.095], ["H", "2i", 0.2953, 0.1202, 0.8311], ["H", "2i", 0.2924, 0.4508, 0.0288], ["H", "2i", 0.3833, 0.4125, 0.5066], ["H", "2i", 0.3958, 0.25, 0.3005], ["H", "2i", 0.4412, 0.591, 0.2057], ["H", "2i", 0.4392, 0.0678, 0.0985], ["O", "2i", 0.201, 0.6017, 0.3548], ["N", "2i", 0.2521, 0.2644, 0.2906], ["Br", "2i", 0.3077, 0.7666, 0.7107]], "relaxed_in": "r²SCAN+rVV10", "starting_structure": "a measured one from the Crystallography Open Database"}, "values": {"electron_mass_mₑ": 5.7, "electron_masses_by_direction_mₑ": {"at 11° from the normal to the ac plane": 3.3, "at 10° from [101]": 7.0, "at 15° from [10−1]": 12}, "electron_density_of_states_mass_mₑ": 6.5, "effective_density_of_conduction_states_at_300_K_per_cm3": 4.2e+20, "conduction_bottom_at": "zone-boundary point k = (0, 0.5, 0)", "distance_to_the_next_conduction_band_eV": 0.07, "hole_mass_mₑ": 6.3, "hole_masses_by_direction_mₑ": {"along a": 2.3, "at 3° from [01−1]": 40, "at 5° from [011]": "over 50"}, "hole_density_of_states_mass_mₑ": 14, "effective_density_of_valence_states_at_300_K_per_cm3": 1.3e+21, "valence_top_at": "zone-boundary point k = (0.5, 0, 0)", "distance_to_the_next_valence_band_eV": 0.0}, "ground_state": {"method": "r²SCAN+rVV10", "program": "dft", "energy_above_hull_meV_per_atom": 183, "magnetic_order": "none"}, "notes_on_the_results": {"notes": ["Holes, whose edge lies at the zone-boundary point k = (0.5, 0, 0): 2.29 mₑ along a, 39.7 at 3° from [01−1] and 73 at 5° from [011], with a harmonic mean of 6.32. Their density-of-states mass, with all bands and valleys, is 14.1 mₑ. At the edge's own wavevector, the next band lies 0.02 eV lower. Among the states within 0.1 eV of the edge, that vertical distance falls to zero.", "The remaining notes are on the crystal's structure and ground state.", "Its volume ends 8% smaller than in the measured structure from which it began. The calculation leaves out thermal and zero-point expansion."], "on_the_method": {"known_error": "We have no test on crystals of molecules or on bands as narrow as its electrons' and holes', whose masses depend strongly on the functional, and whose real carriers often hop as small polarons."}}, "run_times": {"this_property": ["r²SCAN+rVV10 single point with band energies, 6 runs (48 atoms, 24 k-points): from 6 s (bands at 2 k-points) to 34 s (bands at 320 k-points) on 16 vCPUs (AMD EPYC), summing to 2.0 min.", "BoltzTraP2, band interpolation and Boltzmann transport (48 atoms, 8 bands, 591 irreducible k-points): 5 s on 4 vCPUs (Intel Xeon).", "Together these used 32 vCPU-minutes."]}}